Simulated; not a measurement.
{"formula": "Sr3GaN3", "space_group": "P6_3/m", "property": "band gap under pressure", "method": {"name": "r²SCAN, from cells of slightly less and more volume with the shape and atoms relaxed, at 0 K", "program": "dft", "known_error": "In our tests of r²SCAN on nine mostly stiff crystals without moments, the gap's dE/d ln V was on average 1.0 eV from the measured one and its dE/dP 7 meV per GPa, though a soft crystal's error per GPa can be many times that."}, "structure": {"cell": {"a": 7.569, "c": 5.408}, "sites": [["Sr", "6h", 0.358, 0.072, 0.25], ["Ga", "2c", "1/3", "2/3", 0.25], ["N", "6h", 0.0956, 0.693, 0.25]], "relaxed_in": "r²SCAN", "starting_structure": "a measured one from the Crystallography Open Database"}, "values": {"gap_slope_with_pressure_meV_per_GPa": 19.4, "gap_slope_with_log_volume_eV": -1.31, "least_direct_gap_slope_with_log_volume_eV": -1.35, "hydrostatic_bulk_modulus_GPa": 67.2}, "ground_state": {"method": "r²SCAN", "program": "dft", "energy_above_hull_meV_per_atom": 0, "band_gap_eV": 0.89, "magnetic_order": "none"}, "notes_on_the_results": {"notes": ["With 2% less and more volume (steps of 0.02 in ln V), and the shape and atoms relaxed, the pressure changes by +1.42 and −1.27 GPa, which is a bulk modulus of 67.2 GPa. Each 1% of volume changes a by 0.36% and c by 0.27%.", "The r²SCAN gap changes by +27 meV when squeezed and by −25 meV when stretched, so dE/d ln V is −1.31 eV and dE/dP is 19.4 meV per GPa.", "The least direct gap changes by +28 meV when squeezed and by −26 meV when stretched, so its dE/d ln V is −1.35 eV and its dE/dP is 20.0 meV per GPa.", "The remaining notes are on the crystal's structure and ground state.", "At its size, the gap in r²SCAN is typically 20 to 40% too narrow, by our tests, and can be under half the real one."]}, "run_times": {"this_property": ["r²SCAN relaxation in a fixed cell, 7 runs (14 atoms, 175 k-points): from 5 s (1 step) to 30 s (6 steps) on 16 vCPUs, summing to 97 s.", "r²SCAN single point with band energies, 3 runs (14 atoms, 96 k-points, bands at 30 k-points): 14 to 16 s each on 4 vCPUs (AMD EPYC), summing to 45 s.", "Together these used 29 vCPU-minutes."]}}